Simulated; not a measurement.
{"formula": "Li3NiIn2O6", "space_group": "C2/m", "property": "effective masses", "method": {"name": "r²SCAN+U without spin–orbit coupling or phonons, as the bare bands' conductivity masses, averaged over each edge's carriers at 300 K", "program": "The DFT code and BoltzTraP2 26.3.1"}, "notes": ["A carrier's mass is the harmonic mean over directions.", "The distance to the next band is the least at one k-point, among the states within 0.1 eV of the edge.", "Spin–orbit coupling on its heavy atoms can change the masses markedly.", "The moments are held in their order, which a real crystal may have lost at 300 K. Another order, even of nearly the same energy, can halve or double a heavy mass.", "Values are capped at 50 mₑ. A heavier mass is only rough, and the interpolation's noise can make it far too light.", "These masses can depend strongly on the U, and with the same U two codes differed by a quarter in one of our tests. Real carriers in such a crystal may hop as small polarons, which are left out.", "The remaining notes are on the crystal's structure and ground state.", "In our tests on oxides, the gap in r²SCAN with a U missed measured ones by 0.5 eV on average, and was about as often too wide as too narrow.", "r²SCAN+U can choose the wrong magnetic order, or give one to a crystal that really has none."], "caution": "Some of these results are doubtful; see the notes after them.", "values": {"electron_mass_mₑ": 3.9, "electron_masses_by_direction_mₑ": {"along b": 3.2, "at 18° from c": 3.2, "at 18° from the normal to the bc plane": 6.6}, "electron_density_of_states_mass_mₑ": 4.5, "effective_density_of_conduction_states_at_300_K_per_cm3": 2.4e+20, "distance_to_the_next_conduction_band_of_its_spin_eV": 1.62, "hole_mass_mₑ": 2.3, "hole_masses_by_direction_mₑ": {"along b": 1.2, "at 14° from the normal to the ab plane": 2.1, "at 14° from a": "over 50"}, "hole_density_of_states_mass_mₑ": 3.7, "effective_density_of_valence_states_at_300_K_per_cm3": 1.8e+20, "distance_to_the_next_valence_band_of_its_spin_eV": 0.72}, "structure": {"cell": {"a": 5.284, "b": 9.357, "c": 5.135, "beta": 108.2}, "sites": [["Li", "2a", 0, 0, 0], ["Li", "4g", 0, 0.3542, 0], ["Ni", "2d", 0, 0.5, 0.5], ["In", "4h", 0, 0.1703, 0.5], ["O", "4i", 0.272, 0, 0.7217], ["O", "8j", 0.234, 0.3441, 0.7407]], "relaxed_in": "r²SCAN+U (U = 2.4 eV on Ni)", "starting_structure": "a calculated one from the Alexandria database"}, "ground_state": {"method": "r²SCAN+U", "program": "dft", "energy_above_hull_meV_per_atom": 47, "magnetic_order": "antiferromagnetic"}, "notes_on_the_results": {"notes": ["Holes: 1.24 mₑ along b, 2.12 at 14° from the normal to the ab plane and 52 at 14° from a, with a harmonic mean of 2.31. Their density-of-states mass, with all bands and valleys, is 3.68 mₑ. At the edge's own wavevector, the next band of its spin lies 0.85 eV lower. Among the states within 0.1 eV of the edge, that vertical distance falls to about 0.72 eV.", "The gap of these bands, 0.56 eV, is well under HSE06's, 1.97, but HSE06 can overstate the gaps of such compounds, so either may be the nearer.", "The real crystal may be a metal, without these band edges.", "The magnetic cell is twice as large as the crystal's primitive cell. That folds the bands, so the next band can be the same one, brought from another wavevector.", "The remaining notes are on the crystal's structure and ground state.", "Started from a learned potential's guess instead, DFT relaxes the crystal into another form, with space group C2/m and 10.19 Å³ per atom, which is 9 meV per atom lower, and which the energy above the hull doesn't count."], "on_the_method": {"known_error": "We have no test on magnets or on bands as narrow as its electrons', whose masses depend strongly on the functional and the U, and whose real carriers often hop as small polarons."}}, "run_times": {"this_property": ["r²SCAN+U single point with band energies, 5 runs (24 atoms, 144 k-points, spin-polarised): from 32 s (bands at 76 k-points) to 69 s (bands at 320 k-points) on 16 vCPUs, summing to 4.2 min.", "BoltzTraP2, band interpolation and Boltzmann transport (24 atoms, 4 bands, 528 irreducible k-points): 7 s on 4 vCPUs (Intel Xeon).", "Together these used 68 vCPU-minutes."]}}